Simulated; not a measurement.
{"formula": "BaSr4", "space_group": "R-3m", "property": "orbital make-up of the electronic states", "method": {"name": "r²SCAN, with Löwdin's projections of the states", "program": "our DFT code", "known_error": "In our tests on 61 crystals, our DFT code and VASP agreed within 0.05 eV on a centre and 1 point on a share nine times in ten, but another choice of orbitals often changes a share by 10 to 60% of itself, and typically moves a centre by 0.1 eV, or by 0.3 for an early metal's d and 0.7 for a metal's p."}, "notes": ["Our DFT code projects the states on free atoms' orbitals, made orthogonal by Löwdin's method, and our own script averages over energy, so counts and shares are approximate.", "A shell's centre is the mean energy of the middle 80% of its filled states, over all its element's atoms, and its marks are the means around their 10% and 90% points. Its count includes its share of the bonds, so a formally empty shell has one too.", "Energies are from the Fermi level, and states are counted down to −17 eV. A shell may have gaps between its marks, so its centre is a mean and needn't be a level. Weight in a distant band can pull a mark far out, and the centre too.", "Densities of states are of both spins, and are converged to about 5%, except beside narrow peaks and in dips. Those at the Fermi level are averaged over about 0.1 eV, so beside a steep edge they take in its tail.", "The rest of the states lies in shells that aren't named, such as most elements' outer s, or in no orbital, as between the atoms. Most metals' empty p shells aren't projected on, so their neighbours' counts and shares take in part of that weight.", "The empty d shells of Ba and Sr are projected on for the shares, and not for the counts.", "The d shells of Ba and Sr are wide enough to take in part of the neighbours' states, so their weight at the Fermi level can be too high.", "These states are calculated without spin–orbit coupling, which would split Ba 5p."], "caution": "The crystal's structure or ground state is in some doubt; see the notes after the results.", "structure": {"cell": {"a": 4.376, "c": 53.49}, "sites": [["Ba", "3a", 0, 0, 0], ["Sr", "6c", 0, 0, 0.1993], ["Sr", "6c", 0, 0, 0.402]], "relaxed_in": "r²SCAN", "starting_structure": "a calculated one from the Materials Project"}, "values": {"filled_shells": {"Ba 5p": {"electrons_per_atom": 6.0, "centre_eV": -14.61, "lower_mark_eV": -14.8, "upper_mark_eV": -14.5}}, "states_at_the_fermi_level_per_eV_per_atom": 1.04, "mean_states_per_eV_per_atom_in_ranges_from_the_fermi_level": {"−1.5 to 0 eV": 0.92, "−0.3 to 0 eV": 1.11, "0 to 0.3 eV": 0.96, "0 to 1.5 eV": 1.57}, "shares_at_the_fermi_level_percent": {"Sr 4d": 64, "Ba 5d": 22, "the rest": 14}, "states_at_the_fermi_level_per_eV_per_atom_of_its_element": {"Ba 5d": 1.14, "Sr 4d": 0.84}}, "ground_state": {"method": "r²SCAN", "program": "our DFT code", "energy_above_hull_meV_per_atom": 0, "magnetic_order": "antiferromagnetic"}, "notes_on_the_results": {"notes": ["Within 1.5 eV of the Fermi level the density of states, per eV and atom and averaged over about 0.1 eV, is highest (2.44) at the upper end of that range. Within 1.5 eV of the Fermi level it is lowest (0.61) at the lower end of that range.", "The remaining notes are on the crystal's structure and ground state.", "DFT often gives a metal weak moments that the real one lacks, so this one's may not be real."]}, "run_times": {"this_property": ["Our DFT code, r²SCAN single point with density of states, 6 runs (10 atoms, 17×17×17 k-mesh for the density of states, spin-polarised): from 5.1 min (9×9×9 k-mesh) to 15 min (14×14×14 k-mesh) on 16 vCPUs (AMD EPYC), summing to 65 min.", "Our DFT code, r²SCAN single point with density of states, 2 runs (10 atoms, 14×14×14 k-mesh, 17×17×17 k-mesh for the density of states, spin-polarised): 23 to 25 min each on 32 vCPUs (Intel Xeon).", "Together these used 42 vCPU-hours.", "Of these, the runs added for the analysis of the shells (methods run: r²SCAN) used 21 vCPU-hours.", "Of these, the runs added for the analysis of the Fermi level (methods run: r²SCAN) used 21 vCPU-hours.", "A calculation may also rest on runs that weren't added for it."]}}